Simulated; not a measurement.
{"formula": "NiSeO2", "space_group": "P1", "property": "altermagnetism and spin splitting", "method": {"name": "r²SCAN+U (U = 2.4 eV on Ni)", "program": "dft", "known_error": "Its classing of a given order agreed with a second analysis for all 137 antiferromagnets in our tests, so it is as sure as the calculated order and structure."}, "notes": ["These values belong to the calculated collinear order, which may well not be the real one, and another order would have others.", "The remaining notes are on the crystal's structure and ground state.", "In our tests on oxides of divalent Mn or Ni, the gap in r²SCAN with a U was mostly too narrow, by up to 1.8 eV.", "r²SCAN+U can choose the wrong magnetic order, or give one to a crystal that really has none."], "caution": "The crystal's structure or ground state is in some doubt; see the notes after the results.", "structure": {"cell": {"a": 3.551, "b": 5.458, "c": 7.013, "alpha": 82.56, "beta": 62.29, "gamma": 94.15}, "sites": [["Ni", "1a", 0, 0, 0], ["Ni", "1a", 0.5244, 0.3793, 0.4029], ["Se", "1a", 0.2404, 0.8917, 0.2679], ["Se", "1a", 0.8688, 0.4967, 0.859], ["O", "1a", 0.1924, 0.2857, 0.7199], ["O", "1a", 0.2106, 0.7567, 0.8008], ["O", "1a", 0.0571, 0.5617, 0.3913], ["O", "1a", 0.8372, 0.3341, 0.1015]], "relaxed_in": "r²SCAN+U (U = 2.4 eV on Ni)", "starting_structure": "a calculated one from the Alexandria database"}, "values": {"is_altermagnet": false, "largest_spin_moment_within_a_sphere_μB": 1.62}, "ground_state": {"method": "r²SCAN+U", "program": "dft", "energy_above_hull_meV_per_atom": 266, "magnetic_order": "antiferromagnetic"}, "notes_on_the_results": {"notes": ["In the calculated order, spins are opposed in all of the Ni1–Ni1 pairs at 3.55 Å and in all of the Ni2–Ni2 pairs at 3.55 Å. An element's sites are numbered as they come in the structure. The real crystal's pattern can be another.", "It isn't an altermagnet, since a translation takes one spin's atoms to the other's, which makes the two spins' bands the same at every k-point. None of the orders that were searched is one.", "The remaining notes are on the crystal's structure and ground state.", "The crystal's relaxation moved far from the starting structure.", "Started from a learned potential's guess instead, DFT relaxes the crystal into another form, with space group P1 and 15.11 Å³ per atom, which is 7 meV per atom lower, and which the energy above the hull doesn't count."]}}